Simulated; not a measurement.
{"material": "TiN(001) on Ta₂B(101) (CuAl₂ structure)", "family": "metal films on borides", "design": {"metal": "TiN(001)", "substrate": "Ta2B(101)"}, "interface": "TiN(001) on Ta₂B(101) (CuAl₂ structure)", "metal_structure": "rock salt", "model": "A clean film on a clean face, at 0 K. It is strained to a common cell with at least six of its atoms to a layer, and never to a smaller one or a multiple of that, even where the two lattices match, so it usually meets the face at many different sites. The work of adhesion is the work to part them, or twice the metal's surface energy if that is less. The contact angle follows from it by the Young–Dupré equation.", "method": "r²SCAN+rVV10 with PAW at 450 eV, in the DFT code. The learned potential PET-MAD searched for the face's reconstruction and the film's placing, and DFT relaxed the lowest that it found, with the ceramic's lower half held and the film's outer layers rigid. There is no dipole correction. The metal's surface energy is for the film's own strain, by r²SCAN+rVV10, with its own PAW datasets and a smooth cutoff centred on 510 eV. The crystal was strained in the plane as the film is, and its planes' spacing was relaxed. A slab of eight such planes, with one cell in the plane and so no room to reconstruct, was relaxed, and counted from that crystal. With no strain that method gives 1.77 J/m², against 1.78 at 450 eV in the DFT code. Each material's crystal, the ceramic's surface energy and an insulator's band edges were calculated once beforehand, and aren't among this design's timed runs. The crystals and edges are from the DFT code, and a surface energy whose method isn't given above is from the DFT code.", "check_against_measurements": {"summary": "The work of adhesion was compared with published wetting, mostly read at second hand (Samsonov 1973, Passerone 2006 and 2007, and others). Nearly all is of liquid drops, whose works were divided by 0.78, the median ratio of the liquids' measured tensions to the calculated surface energies. On 18 pairs, changes were 1.21 J/m² off, against 1.36 for predicting none. All 18 were calculated to wet fully, though 13 were measured at over 90°, perhaps on oxidised faces. Each value is then twice the metal's surface energy, whatever the substrate. With one disputed pair, Cu on TiB₂, the method is no better than predicting no change. The height is unchecked. Those pairs are all on TiB₂, ZrB₂ and HfB₂, so the other borides are unchecked, as are films of Sb, Bi and compounds.", "properties": {"work of adhesion": {"bar": "missed, with an error in a change of 1.21 J/m² where at most 0.45 was allowed, and 55% of signs right where 80% were needed", "least_change_taken_as_resolved": "1.3 J/m²"}}}, "warnings": ["The film is perfectly ordered, and none of its elements is let gather at a face. Its contact angle is only formal."], "caution": "Some of these results are doubtful; see the notes after them.", "work_of_adhesion_J_per_m2": 3.04, "work_to_part_J_per_m2": 3.47, "work_to_part_before_sides_relax_J_per_m2": 4.6, "work_to_part_by_PET_MAD_J_per_m2": 2.75, "given_back_as_sides_relax_J_per_m2": {"film": 0.9, "ceramic": 0.23}, "contact_angle_degrees": 0, "metal_surface_energy_J_per_m2": 1.52, "ceramic_surface_energy_mean_of_both_faces_J_per_m2": 3.65, "first_layer_above_highest_ceramic_atom_angstrom": 1.98, "first_layer_to_nearest_ceramic_atom": {"N–Ta": {"least_angstrom": 2.11, "mean_angstrom": 2.47, "film_atoms": 8, "film_atoms_near_the_least": 6, "near_means_within_angstrom": 0.35}, "N–B": {"least_angstrom": 2.8, "mean_angstrom": 3.17, "film_atoms": 8, "film_atoms_near_the_least": 4, "near_means_within_angstrom": 0.35}, "Ti–Ta": {"least_angstrom": 2.68, "mean_angstrom": 2.8, "film_atoms": 8, "film_atoms_near_the_least": 8, "near_means_within_angstrom": 0.35}, "Ti–B": {"least_angstrom": 2.43, "mean_angstrom": 3.21, "film_atoms": 8, "film_atoms_near_the_least": 2, "near_means_within_angstrom": 0.35}}, "in_the_top_angstrom_of_a_cell_of_the_bare_face": "2 Ta and 1 B", "area_angstrom2": 65.3, "film_principal_strains": [-0.0335, -0.0532], "angle_as_laid_between_film_shortest_in_plane_bond_and_face_shortest_repeat_degrees": 8.2, "k_mesh": [5, 2, 1], "crystals": ["Ta₂B is indexed in I4/mcm, with a = 5.775 Å, c = 4.853 Å, as DFT relaxed it. It started from the Crystallography Open Database's entry 1511330, which PET-MAD relaxed first."], "structure_relaxed_by_PET_MAD": {"cell_angstrom": [[3.511, 4.586, 0.0], [-10.739, 4.586, 0.0], [0.0, 0.0, 29.358]], "elements": ["Ta", "Ta", "Ta", "B", "B", "B", "Ta", "Ta", "Ta", "Ta", "Ta", "Ta", "B", "B", "B", "Ta", "Ta", "Ta", "Ta", "Ta", "Ta", "B", "B", "B", "Ta", "Ta", "Ta", "Ta", "Ta", "Ta", "B", "B", "B", "Ta", "Ta", "Ta", "Ta", "Ta", "Ta", "B", "B", "B", "Ta", "Ta", "Ta", "Ta", "Ta", "Ta", "B", "B", "B", "Ta", "Ta", "Ta", "Ti", "Ti", "Ti", "Ti", "Ti", "Ti", "Ti", "Ti", "N", "N", "N", "N", "N", "N", "N", "N", "Ti", "Ti", "Ti", "Ti", "Ti", "Ti", "Ti", "Ti", "N", "N", "N", "N", "N", "N", "N", "N", "Ti", "Ti", "Ti", "Ti", "Ti", "Ti", "Ti", "Ti", "N", "N", "N", "N", "N", "N", "N", "N", "Ti", "Ti", "Ti", "Ti", "Ti", "Ti", "Ti", "Ti", "N", "N", "N", "N", "N", "N", "N", "N"], "positions_angstrom": [[-6.762, 3.954, 5.5], [2.738, 3.954, 5.5], [-2.012, 3.954, 5.5], [-5.694, 8.023, 5.976], [0.295, 3.438, 5.976], [-4.455, 3.438, 5.976], [-4.429, 5.758, 6.018], [-9.179, 5.758, 6.018], [0.321, 5.758, 6.018], [-2.055, 6.34, 7.234], [-6.805, 6.34, 7.234], [-0.816, 1.755, 7.234], [-6.669, 8.757, 7.446], [-0.68, 4.171, 7.446], [-5.43, 4.171, 7.446], [-7.874, 3.683, 7.908], [1.626, 3.683, 7.908], [-3.124, 3.683, 7.908], [-4.492, 5.802, 9.08], [-9.242, 5.802, 9.08], [0.258, 5.802, 9.08], [-2.155, 5.293, 9.565], [-6.905, 5.293, 9.565], [-0.916, 0.708, 9.565], [-5.612, 3.084, 9.727], [-6.851, 7.669, 9.727], [-0.862, 3.084, 9.727], [-8.015, 3.626, 11.027], [1.476, 3.638, 11.013], [-3.266, 3.634, 11.006], [-3.173, 6.029, 11.092], [-7.926, 6.026, 11.1], [-1.933, 1.442, 11.102], [-5.618, 5.557, 11.641], [0.374, 0.97, 11.638], [-0.866, 5.562, 11.644], [-5.784, 3.102, 12.796], [-7.001, 7.684, 12.769], [-1.021, 3.089, 12.8], [-4.716, 7.197, 13.373], [1.264, 2.597, 13.302], [-3.471, 2.615, 13.314], [-3.343, 5.053, 13.429], [-8.063, 5.062, 13.476], [1.403, 5.049, 13.478], [-5.719, 5.601, 14.974], [0.368, 0.935, 14.93], [-1.04, 5.645, 14.903], [-5.753, 7.954, 14.725], [0.277, 3.334, 14.743], [-4.426, 3.425, 14.638], [-3.415, 7.476, 15.343], [-8.196, 7.534, 15.206], [-2.101, 2.787, 15.28], [-6.819, 11.949, 17.174], [-9.027, 13.652, 17.564], [-11.233, 15.233, 17.581], [-13.404, 17.015, 17.093], [-5.064, 14.203, 17.303], [-7.321, 15.898, 17.543], [-12.92, 13.027, 17.566], [-15.211, 14.669, 17.102], [-8.832, 11.647, 17.396], [-10.983, 13.297, 17.524], [-13.182, 14.981, 17.32], [-4.743, 12.154, 17.325], [-7.044, 13.917, 17.498], [-9.284, 15.578, 16.714], [-11.415, 17.267, 17.365], [-6.519, 9.891, 17.229], [-6.502, 9.873, 19.45], [-8.743, 11.579, 19.564], [-11.0, 13.31, 19.648], [-13.264, 15.04, 19.594], [-4.742, 12.156, 19.44], [-6.987, 13.872, 19.609], [-9.241, 15.601, 19.744], [-11.491, 17.324, 19.539], [-6.741, 11.868, 19.5], [-8.99, 13.589, 19.634], [-11.249, 15.323, 19.628], [-13.489, 17.042, 19.475], [-4.981, 14.161, 19.499], [-7.236, 15.883, 19.626], [-13.008, 13.025, 19.625], [-15.25, 14.741, 19.469], [-6.748, 11.876, 21.746], [-8.994, 13.595, 21.746], [-11.24, 15.315, 21.746], [-13.486, 17.034, 21.746], [-4.993, 14.168, 21.746], [-7.239, 15.888, 21.746], [-12.996, 13.022, 21.746], [-15.242, 14.742, 21.746], [-8.749, 11.589, 21.746], [-10.995, 13.308, 21.746], [-13.241, 15.028, 21.746], [-4.748, 12.162, 21.746], [-6.994, 13.882, 21.746], [-9.24, 15.601, 21.746], [-11.486, 17.321, 21.746], [-6.503, 9.869, 21.746], [-6.503, 9.869, 23.858], [-8.749, 11.589, 23.858], [-10.995, 13.308, 23.858], [-13.241, 15.028, 23.858], [-4.748, 12.162, 23.858], [-6.994, 13.882, 23.858], [-9.24, 15.601, 23.858], [-11.486, 17.321, 23.858], [-6.748, 11.876, 23.858], [-8.994, 13.595, 23.858], [-11.24, 15.315, 23.858], [-13.486, 17.034, 23.858], [-4.993, 14.168, 23.858], [-7.239, 15.888, 23.858], [-12.996, 13.022, 23.858], [-15.242, 14.742, 23.858]]}, "structure_relaxed_by_DFT": {"cell_angstrom": [[3.511, 4.586, 0.0], [-10.739, 4.586, 0.0], [0.0, 0.0, 29.358]], "elements": ["Ta", "Ta", "Ta", "B", "B", "B", "Ta", "Ta", "Ta", "Ta", "Ta", "Ta", "B", "B", "B", "Ta", "Ta", "Ta", "Ta", "Ta", "Ta", "B", "B", "B", "Ta", "Ta", "Ta", "Ta", "Ta", "Ta", "B", "B", "B", "Ta", "Ta", "Ta", "Ta", "Ta", "Ta", "B", "B", "B", "Ta", "Ta", "Ta", "Ta", "Ta", "Ta", "B", "B", "B", "Ta", "Ta", "Ta", "Ti", "Ti", "Ti", "Ti", "Ti", "Ti", "Ti", "Ti", "N", "N", "N", "N", "N", "N", "N", "N", "Ti", "Ti", "Ti", "Ti", "Ti", "Ti", "Ti", "Ti", "N", "N", "N", "N", "N", "N", "N", "N", "Ti", "Ti", "Ti", "Ti", "Ti", "Ti", "Ti", "Ti", "N", "N", "N", "N", "N", "N", "N", "N", "Ti", "Ti", "Ti", "Ti", "Ti", "Ti", "Ti", "Ti", "N", "N", "N", "N", "N", "N", "N", "N"], "positions_angstrom": [[-6.762, 3.954, 5.5], [2.738, 3.954, 5.5], [-2.012, 3.954, 5.5], [-5.694, 8.023, 5.976], [0.295, 3.438, 5.976], [-4.455, 3.438, 5.976], [-4.429, 5.758, 6.018], [-9.179, 5.758, 6.018], [0.321, 5.758, 6.018], [-2.055, 6.34, 7.234], [-6.805, 6.34, 7.234], [-0.816, 1.755, 7.234], [-6.669, 8.757, 7.446], [-0.68, 4.171, 7.446], [-5.43, 4.171, 7.446], [-7.874, 3.683, 7.908], [1.626, 3.683, 7.908], [-3.124, 3.683, 7.908], [-4.492, 5.802, 9.08], [-9.242, 5.802, 9.08], [0.258, 5.802, 9.08], [-2.155, 5.293, 9.565], [-6.905, 5.293, 9.565], [-0.916, 0.708, 9.565], [-5.612, 3.084, 9.727], [-6.851, 7.669, 9.727], [-0.862, 3.084, 9.727], [-8.021, 3.643, 10.992], [1.478, 3.652, 10.995], [-3.266, 3.644, 10.991], [-3.201, 6.054, 11.116], [-7.958, 6.047, 11.124], [-1.973, 1.469, 11.137], [-5.638, 5.54, 11.62], [0.357, 0.964, 11.61], [-0.883, 5.556, 11.615], [-5.76, 3.095, 12.796], [-6.987, 7.677, 12.731], [-0.989, 3.089, 12.775], [-4.714, 7.177, 13.296], [1.282, 2.583, 13.262], [-3.448, 2.582, 13.265], [-3.338, 5.027, 13.418], [-8.046, 5.033, 13.456], [1.432, 5.034, 13.48], [-5.719, 5.61, 14.933], [0.377, 0.924, 14.879], [-1.058, 5.642, 14.802], [-5.758, 7.94, 14.696], [0.286, 3.318, 14.732], [-4.397, 3.427, 14.638], [-3.436, 7.45, 15.296], [-8.161, 7.491, 15.178], [-2.067, 2.764, 15.235], [-6.838, 11.945, 17.134], [-9.04, 13.665, 17.495], [-11.208, 15.214, 17.508], [-13.395, 16.987, 17.086], [-5.088, 14.197, 17.174], [-7.348, 15.884, 17.463], [-12.918, 12.988, 17.497], [-15.199, 14.646, 17.056], [-8.845, 11.636, 17.354], [-10.988, 13.279, 17.528], [-13.172, 14.952, 17.289], [-4.742, 12.133, 17.288], [-7.033, 13.897, 17.504], [-9.286, 15.546, 16.591], [-11.416, 17.252, 17.334], [-6.526, 9.873, 17.189], [-6.495, 9.851, 19.304], [-8.746, 11.567, 19.453], [-10.993, 13.287, 19.608], [-13.257, 15.019, 19.512], [-4.746, 12.144, 19.327], [-6.983, 13.855, 19.557], [-9.239, 15.585, 19.688], [-11.488, 17.303, 19.462], [-6.743, 11.843, 19.468], [-8.989, 13.57, 19.58], [-11.252, 15.304, 19.574], [-13.494, 17.026, 19.447], [-4.977, 14.148, 19.445], [-7.231, 15.865, 19.576], [-13.007, 13.009, 19.572], [-15.249, 14.726, 19.436], [-6.747, 11.858, 21.705], [-8.993, 13.578, 21.705], [-11.239, 15.298, 21.705], [-13.485, 17.017, 21.705], [-4.992, 14.151, 21.705], [-7.238, 15.871, 21.705], [-12.994, 13.005, 21.705], [-15.24, 14.724, 21.705], [-8.748, 11.572, 21.705], [-10.994, 13.291, 21.705], [-13.24, 15.011, 21.705], [-4.746, 12.145, 21.705], [-6.992, 13.864, 21.705], [-9.238, 15.584, 21.705], [-11.484, 17.304, 21.705], [-6.502, 9.852, 21.705], [-6.502, 9.852, 23.817], [-8.748, 11.572, 23.817], [-10.994, 13.291, 23.817], [-13.24, 15.011, 23.817], [-4.746, 12.145, 23.817], [-6.992, 13.864, 23.817], [-9.238, 15.584, 23.817], [-11.484, 17.304, 23.817], [-6.747, 11.858, 23.817], [-8.993, 13.578, 23.817], [-11.239, 15.298, 23.817], [-13.485, 17.017, 23.817], [-4.992, 14.151, 23.817], [-7.238, 15.871, 23.817], [-12.994, 13.005, 23.817], [-15.24, 14.724, 23.817]]}, "work_of_adhesion_is_capped": "The calculated work to part is larger than the metal's own work of cohesion, so the work of adhesion is the latter. The work to part is the interface's, and a margin of under about 0.1 J/m² doesn't settle which would break first.", "notes_on_the_results": {"warnings": ["The first layer has been pulled out of shape. For 1 of its 8 N, the nearest atom of the film's other layers is 3.10 Å away, against 2.11 Å as it was laid. Parting the film just behind that layer wasn't calculated.", "To fit the cell, the film's area is reduced by over 5%. The metal's surface energy is that strained film's. The comparison with measurements used unstrained ones, so it doesn't test this one.", "The work to part, the contact angle and any cap on the work of adhesion are the strained film's too. A thick film or a drop would shed the strain, and its values would need a less strained cell."]}, "run_times": ["search of a film's placings with PET-MAD (118 atoms): 72 s on 16 vCPUs (AMD EPYC).", "r²SCAN+rVV10 relaxation of a slab, 5 runs (54 to 118 atoms): 39 to 423 s each on 16 vCPUs (AMD EPYC, Intel Xeon).", "r²SCAN+rVV10 relaxation of a metal's crystal and slab, 2 runs (16 atoms): 81 to 154 s each on 16 vCPUs (Intel Xeon)."]}